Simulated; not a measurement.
{"formula": "Ca3Ga", "space_group": "P4_2/n", "property": "magnetic ground state among collinear orders", "method": {"name": "r²SCAN", "program": "dft", "known_error": "On metals with no moment on V to Ni or in an f shell in our tests, it told rightly whether a magnet has a net moment or is an antiferromagnet in 4 of 7, gave moments to 7 of 18 that have no magnetic order, and made weak magnets' moments several times too large. Its competing phases and elements may have used any of our builds. Put on one zero, their energies agreed within 0.13 meV per atom in nine of ten, but about one magnetic run in fifty ended in another state."}, "notes": ["The moments are spins alone, and a site's is that within a sphere whose radius is about 0.4 of its atom's shortest bond.", "A label such as Ca1 counts that element's sites, in the structure's order.", "The polarisation is averaged over about 0.1 eV."], "caution": "Some of these results are doubtful; see the notes after them.", "values": {"magnetic_order": "ferromagnetic", "kind_of_order_is_decided_in_this_method": false, "net_moment_μB_per_formula_unit": 0.96, "magnetisation_T": 0.085, "site_moments_μB": {"Ca1": 0.09, "Ca2": 0.09, "Ca3": 0.12, "Ga": -0.03}, "spin_polarisation_at_fermi_level_percent": 80, "list_of_orders": [{"order": "parallel spins", "energy_meV_per_magnetic_atom": 0}, {"order": "no moments", "energy_meV_per_magnetic_atom": 13.4}]}, "structure": {"origin_choice": 2, "cell": {"a": 12.828, "c": 6.406}, "sites": [["Ca", "8g", 0.0264, 0.5822, 0.2242], ["Ca", "8g", 0.1179, 0.208, 0.0235], ["Ca", "8g", 0.1323, 0.6654, 0.7176], ["Ga", "8g", 0.038, 0.2013, 0.5298]], "relaxed_in": "r²SCAN", "starting_structure": "a calculated one from the Alexandria database"}, "ground_state": {"method": "r²SCAN", "program": "dft", "energy_above_hull_meV_per_atom": 46}, "notes_on_the_results": {"notes": ["By their coarse meshes of k-points, the list's energies can be several meV off.", "The magnetic order is undecided, since the lowest states are too close to rank with confidence. One of them has a net moment of 0.4 μB per formula unit, and the values are for another. DFT often gives a metal weak moments that the real one lacks, so this one's may not be real.", "No state is clearly lower than this one, of those found from seven collinear starts. The list's distances and energies, per Ca, are from rougher runs with fewer k-points, on the structure relaxed from parallel spins. With the two compared states relaxed and with the full k-points, the best other state lies 14.1 meV per Ca higher. One rougher run, whose opposed spins are slight within the atomic spheres, ended 1.0 meV per Ca below parallel spins, and isn't counted among the other states. So parallel spins may lead by less or not at all."]}}